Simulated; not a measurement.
{"formula": "MgV4O10", "space_group": "P-1", "property": "Bader charges", "method": {"name": "r²SCAN+U (U = 1 eV on V), with Bader's analysis of the density", "program": "our DFT code", "known_error": "In our tests on over 100 crystals, our DFT code's and VASP's mean charges of an element differed by 0.01 e in the median, and by about 0.3 e at most, in perchlorates, where our DFT code's match a calculation with all the electrons."}, "notes": ["Sites are numbered by element in the order of the structure's list, and are given only where an element's atoms differ by 0.05 e or more.", "A Bader charge is not an oxidation state: in a salt it's usually smaller, and in an alloy it also counts how the atoms share the space.", "Our own script averages the atoms' charges, and gives any maximum of the density on a bond between two like atoms of a non-metal or metalloid to those atoms.", "The remaining notes are on the crystal's structure and ground state.", "r²SCAN+U can choose the wrong magnetic order, or give one to a crystal that really has none.", "A U can give moments to a compound with one d electron that really has none, as it does the metal SrVO₃, and VO₂, whose ions really pair."], "caution": "The crystal's structure or ground state is in some doubt; see the notes after the results.", "values": {"mean_charges_e": {"Mg": 1.78, "V": 2.23, "O": -1.07}, "charges_of_unlike_sites_e": {"V1": 2.16, "V2": 2.29, "O1": -0.96, "O2": -0.99, "O3": -1.17, "O4": -1.04, "O5": -1.17}, "mean_basin_volumes_Å3": {"Mg": 4.9, "V": 7.8, "O": 16.4}}, "structure": {"cell": {"a": 4.971, "b": 6.514, "c": 6.553, "alpha": 79.54, "beta": 91.04, "gamma": 89.53}, "sites": [["Mg", "1a", 0, 0, 0], ["V", "2i", 0.422, 0.6943, 0.8363], ["V", "2i", 0.4422, 0.1993, 0.7034], ["O", "2i", 0.1085, 0.743, 0.8721], ["O", "2i", 0.1184, 0.161, 0.7216], ["O", "2i", 0.3962, 0.0352, 0.1776], ["O", "2i", 0.471, 0.7198, 0.5456], ["O", "2i", 0.4904, 0.3952, 0.8625]], "relaxed_in": "r²SCAN+U (U = 1 eV on V)", "starting_structure": "a calculated one from the Materials Project"}, "ground_state": {"method": "r²SCAN+U", "program": "our DFT code", "energy_above_hull_meV_per_atom": 74, "magnetic_order": "ferromagnetic", "kind_of_order_is_decided_in_this_method": false}, "notes_on_the_results": {"notes": ["The basins leave out 4% of the cell, where the density is under 0.001 electrons per bohr³.", "The remaining notes are on the crystal's structure and ground state.", "Another structure of this formula, one from the Materials Project in space group P-1 too but with its atoms arranged differently, lies 54 meV per atom below the crystal.", "The magnetic order is undecided, since the lowest states are too close to rank with confidence.", "The gap depends on the order: in r²SCAN+U and on the same k-points, another state, with opposed spins and no net moment, has a gap that is 0.17 eV wider."]}, "run_times": {"this_property": ["Our DFT code, r²SCAN+U single point with Bader charges (15 atoms, 192 k-points, spin-polarised): 46 s on 16 vCPUs (AMD EPYC)."]}}